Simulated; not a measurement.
{"formula": "RbPrHP3O10", "space_group": "P-1", "property": "Bader charges", "method": {"name": "r²SCAN, with Bader's analysis of the density", "program": "our DFT code", "known_error": "In our tests on ten compounds of lanthanides with 4f in the core, our DFT code's charge on the lanthanide was 0.03 to 0.08 e higher than VASP's, and no other element's differed by more."}, "notes": ["Sites are numbered by element in the order of the structure's list, and are given only where an element's atoms differ by 0.05 e or more.", "A Bader charge is not an oxidation state: in a salt it's usually smaller, and in an alloy it also counts how the atoms share the space.", "Our own script averages the atoms' charges, and gives any maximum of the density on a bond between two like atoms of a non-metal or metalloid to those atoms.", "The remaining notes are on the crystal's structure and ground state.", "Pr is calculated as trivalent, with its 4f electrons held in the core, so their moment and levels are left out. Its PAW file is pslibrary's, regenerated with an added f projector that was set by agreement with VASP.", "Pr's filled 4f level can really lie above the anions' bands, and narrow the gap greatly.", "The gap in r²SCAN is usually too narrow, unless a real 4f level lies inside it."], "caution": "The crystal's structure or ground state is in some doubt; see the notes after the results.", "structure": {"cell": {"a": 7.102, "b": 7.826, "c": 8.687, "alpha": 74.23, "beta": 74.45, "gamma": 82.9}, "sites": [["Rb", "2i", 0.2042, 0.2102, 0.0268], ["Pr", "2i", 0.2281, 0.133, 0.5097], ["H", "2i", 0.3115, 0.6979, 0.0765], ["P", "2i", 0.1478, 0.5436, 0.6388], ["P", "2i", 0.3213, 0.8051, 0.3443], ["P", "2i", 0.3312, 0.7329, 0.8135], ["O", "2i", 0.0374, 0.3441, 0.3339], ["O", "2i", 0.1319, 0.9234, 0.3716], ["O", "2i", 0.1369, 0.3465, 0.676], ["O", "2i", 0.2021, 0.8947, 0.7621], ["O", "2i", 0.27, 0.6037, 0.4515], ["O", "2i", 0.2869, 0.573, 0.7449], ["O", "2i", 0.2596, 0.6453, 1.0022], ["O", "2i", 0.4039, 0.794, 0.1699], ["O", "2i", 0.4576, 0.8662, 0.4257], ["O", "2i", 0.4523, 0.2461, 0.2403]], "relaxed_in": "r²SCAN", "starting_structure": "a calculated one from the Materials Project"}, "values": {"mean_charges_e": {"Rb": 0.91, "Pr": 2.39, "H": 0.68, "P": 3.87, "O": -1.56}, "charges_of_unlike_sites_e": {"O1": -1.55, "O2": -1.56, "O3": -1.55, "O4": -1.56, "O5": -1.61, "O6": -1.61, "O7": -1.48, "O8": -1.54, "O9": -1.56, "O10": -1.55}, "mean_basin_volumes_Å3": {"Rb": 27.2, "Pr": 16.6, "H": 1.4, "P": 2.9, "O": 16.7}}, "ground_state": {"method": "r²SCAN", "program": "our DFT code", "energy_above_hull_meV_per_atom": 0, "magnetic_order_without_4f_moments": "none"}, "notes_on_the_results": {"notes": ["The remaining notes are on the crystal's structure and ground state.", "Learned potentials relaxed some other structures of this formula and put them higher, and DFT didn't calculate them, so one may still be lower."]}, "run_times": {"this_property": ["Our DFT code, r²SCAN single point with Bader charges (32 atoms, 100 k-points): 38 s on 16 vCPUs (AMD EPYC)."]}}